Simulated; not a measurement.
{"material": "amorphous Ba₄₀Hf₃₀Zr₃₀ oxide", "nominal_atomic_percent": {"Ba": 15.38, "Hf": 11.54, "O": 61.54, "Zr": 11.54}, "how_its_cells_were_made": "The learned potential PET-MAD-S 1.6 cooled 6 melts of about 104 atoms (starting temperature 4300 to 4500 K) at 95 to 99 K/ps, with its pressure corrected to DFT's, to 45% of their starting temperature, and then to 300 K in a few ps. VASP, in r²SCAN+rVV10 without spin, then relaxed each glass's atoms and volume at 0 K. Springs kept the hot anions from pairing. So fast a quench leaves more disorder than a real glass has, and the composition may really crystallise or unmix.", "cell": "Number 3 of 6. One cell's values scatter about the glass's.", "atoms_in_the_cell": {"Ba": 16, "Hf": 12, "O": 64, "Zr": 12}, "structure": {"method": "A learned potential's quench, last relaxed in r²SCAN+rVV10 by our DFT code.", "cubic_cell_side_angstrom": 11.917, "positions_angstrom": {"Ba": [[1.53, 9.62, 9.05], [9.11, 11.47, 0.94], [3.29, 8.85, 3.9], [2.75, 2.46, 7.32], [10.72, 2.23, 9.0], [11.58, 7.38, 4.91], [8.35, 9.35, 5.72], [6.34, 2.76, 4.56], [1.87, 10.86, 0.71], [5.17, 5.39, 0.92], [10.09, 0.88, 5.27], [11.21, 5.13, 11.12], [2.77, 1.36, 3.5], [9.56, 5.39, 2.63], [7.7, 10.8, 9.76], [7.72, 6.71, 10.15]], "Hf": [[1.26, 7.48, 1.23], [5.4, 5.08, 7.79], [5.17, 8.44, 7.39], [2.63, 4.96, 10.1], [2.07, 6.61, 7.29], [5.73, 2.69, 10.06], [11.09, 6.63, 8.2], [4.15, 11.88, 9.64], [7.56, 8.26, 1.94], [3.3, 5.19, 4.32], [6.1, 10.81, 3.14], [11.08, 2.29, 1.88]], "O": [[6.48, 10.79, 0.74], [10.19, 4.81, 8.36], [0.89, 8.74, 11.49], [10.71, 10.12, 4.86], [7.81, 2.45, 9.88], [4.74, 6.23, 3.4], [1.36, 3.43, 9.87], [3.26, 5.09, 8.11], [7.35, 5.45, 7.73], [1.11, 2.06, 1.02], [3.55, 1.09, 0.51], [10.38, 7.38, 9.92], [5.98, 7.72, 5.77], [7.11, 0.71, 5.97], [0.47, 5.43, 6.8], [11.59, 2.68, 3.82], [10.09, 10.36, 10.58], [10.26, 2.15, 11.73], [5.79, 0.64, 10.79], [1.26, 6.27, 9.3], [7.64, 4.99, 4.88], [6.13, 7.87, 0.12], [2.07, 0.2, 10.17], [4.79, 4.87, 5.8], [8.64, 4.85, 11.74], [11.08, 10.03, 1.28], [10.41, 4.96, 5.06], [2.09, 3.71, 5.11], [8.27, 7.66, 3.85], [4.34, 11.02, 2.01], [3.11, 3.74, 11.79], [9.68, 7.05, 6.87], [5.0, 4.64, 10.04], [7.14, 6.27, 2.18], [1.9, 5.84, 0.02], [9.04, 0.45, 8.11], [1.57, 11.15, 3.45], [2.4, 6.7, 5.3], [1.89, 5.96, 2.69], [3.2, 8.32, 7.46], [11.75, 4.23, 1.57], [3.44, 3.8, 2.72], [0.48, 7.98, 7.36], [5.49, 7.03, 8.64], [7.98, 10.17, 2.99], [3.67, 11.24, 7.82], [3.83, 2.03, 9.71], [11.25, 7.02, 0.94], [6.28, 2.76, 0.26], [6.26, 0.9, 2.73], [8.75, 2.95, 6.62], [8.78, 8.49, 0.42], [5.89, 0.62, 8.4], [9.05, 2.83, 2.01], [5.35, 10.45, 4.96], [6.4, 9.93, 7.68], [5.89, 3.15, 8.01], [4.13, 10.2, 10.77], [5.7, 8.84, 2.58], [4.31, 1.29, 5.63], [0.02, 2.23, 6.71], [3.15, 8.46, 1.2], [10.82, 0.41, 2.66], [0.81, 8.59, 2.91]], "Zr": [[5.28, 11.75, 6.53], [2.21, 1.99, 11.18], [6.56, 6.5, 4.25], [7.6, 1.71, 7.72], [11.69, 10.43, 3.18], [1.86, 4.31, 1.5], [10.69, 8.76, 11.57], [8.93, 5.01, 6.59], [4.88, 9.31, 0.57], [8.39, 2.99, 0.06], [0.11, 3.77, 5.49], [5.43, 0.71, 0.86]]}}, "density": {"method": "The volume that VASP's r²SCAN+rVV10 gave after the learned potential's quench.", "known_error": "It was 4% from the measured density (root mean square) in 45 oxide glasses and dense films.", "g_per_cm3": 6.34}, "thermal_conductivity": {"method": "Calculated by the harmonic theory of Allen and Feldman, in r²SCAN+rVV10 without spin, by our plane-wave PAW DFT code. That relaxed the cell's atoms again at its volume, to 0.003 eV/Å, and found its force constants by perturbation theory, at 500 eV and Γ. They were interpolated to 4×4×4 wavevectors, with the long-ranged forces of the Born charges. A mode's diffusivity sums its couplings to the others by the heat flux, and we gave that sum's delta function a Gaussian's standard deviation of 0.87 meV, which is four spacings of the lower half of the modes. The modes have Bose–Einstein statistics, and the structure is frozen at every temperature. Anharmonicity, the long free paths of sound waves, any electrons' heat and a film's interfaces are left out.", "known_error": "It usually reads low, and it failed its check on films. For about 55 bulk oxide glasses at room temperature, it gave a median 0.8 of the measured value, and 0.65 to 1.1 for eight in ten. About a quarter of those were measured as diffusivities, which we multiplied by our own heat capacities. For 19 oxide and nitride films the median was 0.8 too, but that range was 0.5 to 1.6, and it predicted the changes between one laboratory's films no better than assuming none. In–Zn and In–Ga–Zn oxides read 0.45 to 0.75, and no oxide of Hf or Zr could be checked. Other temperatures are nearly unchecked, and the cold values can be much lower still, as Si₃N₄'s was at 100 K.", "at_300_k_w_per_m_k": 0.586, "along_x_y_and_z_at_300_k_w_per_m_k": [0.599, 0.571, 0.587], "by_temperature_w_per_m_k": {"100 K": 0.33, "150 K": 0.431, "200 K": 0.502, "250 K": 0.551, "300 K": 0.586, "400 K": 0.627, "500 K": 0.65, "600 K": 0.663}}, "dielectric_response": {"method": "Perturbation theory in r²SCAN+rVV10 by our DFT code, on a shifted 2×2×2 mesh, with the ions' part from the harmonic modes at Γ. One soft mode can dominate that part in a cell.", "known_error": "These weren't themselves checked against measurements. In 356 oxide cells both constants were a median 2% above those of a method in VASP, whose static constant erred by about 25% against measured oxides. That one was 1.6 to 1.8 times too high for five of nine films with much La or Zr, and only 0.4 to 0.6 of the four highest measured constants, those of Nb₂O₅, SrTa₂O₆, LaLuO₃ and a bismuth borate.", "electronic_dielectric_constant": 3.83, "static_dielectric_constant": 19.5, "mean_born_charges_e": {"Ba": 2.75, "Hf": 4.61, "O": -2.42, "Zr": 4.64}}, "run_times": ["r²SCAN+rVV10 relaxation, perturbation theory with a field and Allen–Feldman sums in our DFT code (104 atoms): 1,037 s on 16 vCPUs (AMD EPYC)."]}